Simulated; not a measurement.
{"formula": "LiPd2Tl", "space_group": "I4/mmm", "property": "plasma frequency and Fermi velocity", "method": {"name": "r²SCAN", "program": "The DFT code and BoltzTraP2 26.3.1", "known_error": "In our tests on 28 metals, its plasma frequencies missed the measured ones by 13% in the median and were mostly too high, most of all in the magnets Fe and FeSn, at 1.7 and 2.6 times the measured."}, "notes": ["BoltzTraP2 interpolated the bands from 301 irreducible k-points. The sums over the Fermi surface are at 300 K, without spin–orbit coupling. The plasma frequency is Drude's, unscreened. All electrons are taken to have one mean free path λ, which isn't calculated. Correlations that make electrons heavier are left out."], "caution": "The crystal's structure or ground state is in some doubt; see the notes after the results.", "values": {"plasma_frequency_eV": 6.58, "rms_fermi_velocity_1e5_m_per_s": 10.7, "resistivity_times_mean_free_path_1e-16_ohm_m2": 12.3, "lowest_plasma_frequency_eV": 5.48, "highest_plasma_frequency_eV": 8.37, "resistivity_times_mean_free_path_along_best_axis_1e-16_ohm_m2": 7.77, "resistivity_times_mean_free_path_along_worst_axis_1e-16_ohm_m2": 17.4}, "structure": {"cell": {"a": 4.153, "c": 7.486}, "sites": [["Li", "2a", 0, 0, 0], ["Pd", "4d", 0, 0.5, 0.25], ["Tl", "2b", 0, 0, 0.5]], "relaxed_in": "r²SCAN", "starting_structure": "a calculated one from the Materials Project"}, "ground_state": {"method": "r²SCAN", "program": "dft", "energy_above_hull_meV_per_atom": 0, "magnetic_order": "none"}, "notes_on_the_results": {"notes": ["The plasma frequency is 5.48 eV in the ab plane and 8.37 along c, with a root mean square of 6.58. On their own k-mesh, these sums have 0.23 states per eV and atom at the Fermi level.", "The resistivity times λ is 17.4 × 10⁻¹⁶ Ω m² in the ab plane and 7.77 along c, with a harmonic mean of 12.3.", "The remaining notes are on the crystal's structure and ground state.", "Learned potentials relaxed some other structures of this formula and put them higher, and DFT didn't calculate them, so one may still be lower."]}, "run_times": {"this_property": ["r²SCAN single point with band energies, 3 runs (4 atoms, 800 k-points): from 5 s (bands at 114 k-points) to 9 s (bands at 320 k-points) on 4 vCPUs (AMD EPYC), summing to 22 s.", "BoltzTraP2, band interpolation and Boltzmann transport, 2 runs (4 atoms, 3 bands): 8 s (114 irreducible k-points) and 9 s (301 irreducible k-points) on 4 vCPUs (AMD EPYC).", "Together these used 2.6 vCPU-minutes."]}}